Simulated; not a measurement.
{"formula": "TlCaVBr6", "space_group": "C2/c", "property": "Bader charges", "method": {"name": "r²SCAN+U+rVV10 (U = 1 eV on V), with Bader's analysis of the density", "program": "our DFT code", "known_error": "In our tests on over 100 crystals, our DFT code's and VASP's mean charges of an element differed by 0.01 e in the median, and by about 0.3 e at most, in perchlorates, where our DFT code's match a calculation with all the electrons."}, "notes": ["A Bader charge is not an oxidation state: in a salt it's usually smaller, and in an alloy it also counts how the atoms share the space.", "Our own script averages the atoms' charges, and gives any maximum of the density on a bond between two like atoms of a non-metal or metalloid to those atoms.", "The values leave out spin–orbit coupling.", "The remaining notes are on the crystal's structure and ground state.", "The crystal's structure is within 0.1 Å of space group P-31c.", "In our tests on five chlorides and bromides, the gap in r²SCAN with a U was up to 1.5 eV too narrow.", "r²SCAN+U+rVV10 can choose the wrong magnetic order, or give one to a crystal that really has none.", "With a U, an order of the d orbitals can distort a crystal far more than it really does."], "caution": "The crystal's structure or ground state is in some doubt; see the notes after the results.", "values": {"mean_charges_e": {"Tl": 0.73, "Ca": 1.56, "V": 1.65, "Br": -0.66}, "mean_basin_volumes_Å3": {"Tl": 32.3, "Ca": 13.7, "V": 10.4, "Br": 39.1}}, "structure": {"cell": {"a": 7.089, "b": 12.369, "c": 13.505, "beta": 90.35}, "sites": [["Tl", "4a", 0, 0, 0], ["Ca", "4e", 0, 0.3352, 0.25], ["V", "4e", 0, 0.6682, 0.25], ["Br", "8f", 0.1244, 0.4824, 0.8639], ["Br", "8f", 0.1611, 0.1935, 0.8628], ["Br", "8f", 0.2086, 0.1775, 0.3618]], "relaxed_in": "r²SCAN+U+rVV10 (U = 1 eV on V)", "starting_structure": "a calculated one from the Alexandria database"}, "ground_state": {"method": "r²SCAN+U+rVV10", "program": "our DFT code", "energy_above_hull_meV_per_atom": 48, "magnetic_order": "ferromagnetic", "kind_of_order_is_decided_in_this_method": false}, "notes_on_the_results": {"notes": ["The remaining notes are on the crystal's structure and ground state.", "The crystal's relaxation began in space group P-31c with 18 atoms in the primitive cell, and didn't keep that symmetry.", "The magnetic order is undecided, since the lowest states are too close to rank with confidence. The spins lie 7.1 Å or more apart and hardly couple, so they would be paramagnetic at all but the lowest temperatures.", "The gap depends on the order: in r²SCAN+U+rVV10 and on the same k-points, another state, with opposed spins and no net moment, has a gap that is 0.07 eV wider."]}, "run_times": {"this_property": ["Our DFT code, r²SCAN+U+rVV10 single point with Bader charges (18 atoms, 80 k-points, spin-polarised): 2.2 min on 16 vCPUs (Intel Xeon)."]}}